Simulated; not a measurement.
{"formula": "NaBr", "space_group": "Fm-3m", "property": "the optical frequencies, with the atoms that move in each", "method": {"name": "lattice dynamics at Γ, starting from the crystal as relaxed in HSEsol", "program": "our DFT code", "run_in": "HSEsol", "as_run": ["Our DFT code calculated the vibrations at Γ by perturbation theory in HSEsol, for the relaxed crystal."], "in_general": "The harmonic frequencies at the zone centre of the primitive cell are calculated in the ground state's own method and magnetic order, for a metal or an insulator. They leave out the longitudinal shift, anharmonicity and the rest of the zone, so they can't show that a crystal is stable. Against 15 or more crystals' measurements, r²SCAN's and HSE06's highest frequency was typically 2 or 3% off, more if soft. Our DFT code gives the force constants, or VASP the forces on displaced atoms, from which our own scripts take them. The scripts impose the crystal's symmetry and the acoustic sum rule, and find the modes."}, "notes": ["Our DFT code calculated the vibrations at Γ by perturbation theory in HSEsol, for the relaxed crystal."], "structure": {"cell": {"a": 5.915}, "sites": [["Na", "4a", 0, 0, 0], ["Br", "4b", 0.5, 0.5, 0.5]], "relaxed_in": "HSEsol", "starting_structure": "a measured one from the Crystallography Open Database"}, "values": {"lowest_optical_vibration_at_Γ_in_cm⁻¹": 137, "highest_vibration_at_Γ_without_the_longitudinal_shift_in_cm⁻¹": 137}, "notes_on_the_results": {"notes": ["Optical vibrations at Γ in cm⁻¹: 137 (×3). Its kinetic energy is 78% Na and 22% Br. In a polar crystal these are the transverse frequencies.", "Each element's frequency in cm⁻¹, if one of its atoms moved in every primitive cell, all in step, with the other atoms held, as a root mean square over sites and directions: Na 121 and Br 65. The root mean square of all the frequencies at Γ, with the three acoustic ones as zero, is 97 cm⁻¹."]}, "run_times": {"this_calculation": ["Our DFT code, HSEsol DFPT Γ-point phonons with their ground state (2 atoms, 6×6×6 k-mesh): 28 s on 16 vCPUs (Intel Xeon)."]}}